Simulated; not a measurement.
{"formula": "MgHf5Zn6", "space_group": "Immm", "property": "electric field gradients and quadrupole couplings", "method": {"name": "r²SCAN", "program": "dft", "known_error": "In our tests on 74 crystals, 83 quadrupole couplings of various elements lay typically 10% from the measured ones, and within 25% four times in five, though small ones can be far off."}, "notes": ["The gradients are for atoms at rest. Vzz is the tensor's principal value of largest size. A coupling is the size of eQVzz/h, for the isotope's tabulated quadrupole moment Q (Stone, IAEA, INDC(NDS)-0833, 2021). A site's number counts its element's sites in the structure's order.", "Spin–orbit coupling is left out, which can move the gradients at and beside Hf. In our tests it moved some heavy elements' by next to nothing, and Bi's in Bi₂Se₃ by over half."], "caution": "Some of these results are doubtful; see the notes after them.", "values": {"sites": {"Mg": {"Vzz_1e21_V_per_m2": -0.53, "asymmetry": 0.44, "isotope": "25Mg", "quadrupole_coupling_size_MHz": 2.54, "highest_NQR_line_MHz": 0.735}, "Hf1": {"Vzz_1e21_V_per_m2": 18.3, "asymmetry": 0.62, "isotope": "177Hf", "quadrupole_coupling_size_MHz": 1492, "highest_NQR_line_MHz": 307}, "Hf2": {"Vzz_1e21_V_per_m2": 4.62, "asymmetry": 0.04, "isotope": "177Hf", "quadrupole_coupling_size_MHz": 377, "highest_NQR_line_MHz": 80.7}, "Hf3": {"Vzz_1e21_V_per_m2": -9.37, "asymmetry": 0.49, "isotope": "177Hf", "quadrupole_coupling_size_MHz": 763, "highest_NQR_line_MHz": 160}, "Zn1": {"Vzz_1e21_V_per_m2": 2.57, "asymmetry": 0.65, "Vzz_axis": "along a", "isotope": "67Zn", "quadrupole_coupling_size_MHz": 7.58, "highest_NQR_line_MHz": 2.12}, "Zn2": {"Vzz_1e21_V_per_m2": 2.02, "asymmetry": 0.07, "Vzz_axis": "along its bonds to Hf and Mg", "isotope": "67Zn", "quadrupole_coupling_size_MHz": 5.95, "highest_NQR_line_MHz": 1.78}}}, "structure": {"cell": {"a": 4.575, "b": 6.627, "c": 13.873}, "sites": [["Mg", "2a", 0, 0, 0], ["Hf", "2d", 0.5, 0, 0.5], ["Hf", "4i", 0, 0, 0.3343], ["Hf", "4j", 0.5, 0, 0.1652], ["Zn", "4h", 0, 0.2589, 0.5], ["Zn", "8l", 0, 0.2457, 0.1654]], "relaxed_in": "r²SCAN", "starting_structure": "a calculated one from the Alexandria database"}, "ground_state": {"method": "r²SCAN", "program": "dft", "energy_above_hull_meV_per_atom": 34, "magnetic_order": "none"}, "notes_on_the_results": {"notes": ["At Mg, Hf1, Hf2 and Hf3, a coarser mesh of k-points may change the gradient by up to a quarter, or by 0.04 × 10²¹ V/m² where it is small."]}, "run_times": {"this_property": ["r²SCAN single point with electric field gradients, 2 runs (12 atoms): 22 s (432 k-points) and 32 s (960 k-points) on 16 vCPUs (Intel Xeon)."]}}